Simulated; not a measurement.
{"formula": "Rb2PbUTe4", "space_group": "P2/m", "property": "band gap", "method": {"name": "HSE06, without phonons or spin–orbit coupling", "program": "dft", "known_error": "We have no test on such magnets, and in our tests on four magnetic dioxides of actinides HSE06 missed the measured gap by 0.3 eV on average."}, "notes": ["Whether the gap is direct is judged in the zone of the magnetic cell, which is twice as large as the crystal's primitive cell and folds its bands.", "Spin–orbit coupling, which is left out, splits a partly filled f shell, and may change this gap markedly.", "The remaining notes are on the crystal's structure and ground state.", "A partly filled 5f shell has several states in r²SCAN, and a calculation can end in one that is up to 0.1 eV per atom above the lowest, with another gap and another ranking of the magnetic orders.", "The ground state's moments on uranium are the spins alone, without the orbital moments that spin–orbit coupling brings. The real moments on uranium, and their order, may be quite different, or they may vanish.", "r²SCAN+rVV10 can choose the wrong magnetic order, or give one to a crystal that really has none."], "caution": "The crystal's structure or ground state is in some doubt; see the notes after the results.", "values": {"band_gap_eV": 1.56, "gap_type": "direct", "least_direct_gap_eV": 1.56, "band_gap_with_spin_orbit_eV": null}, "structure": {"cell": {"a": 8.045, "b": 4.627, "c": 8.735, "beta": 107.33}, "sites": [["Rb", "1a", 0, 0, 0], ["Rb", "1e", 0.5, 0.5, 0], ["Pb", "1f", 0, 0.5, 0.5], ["U", "1g", 0.5, 0, 0.5], ["Te", "2m", 0.2545, 0, 0.7048], ["Te", "2n", 0.2784, 0.5, 0.2975]], "relaxed_in": "r²SCAN+rVV10", "starting_structure": "a calculated one from the Alexandria database"}, "ground_state": {"method": "r²SCAN+rVV10", "program": "dft", "energy_above_hull_meV_per_atom": 0, "band_gap_eV": 0.52, "band_gap_with_spin_orbit_eV": 0.36, "magnetic_order": "antiferromagnetic", "kind_of_order_is_decided_in_this_method": false}, "notes_on_the_results": {"notes": ["HSE06 with spin–orbit coupling isn't set up here for magnets. The change that the coupling makes in r²SCAN+rVV10 would leave a gap of 1.40 eV, but what it does to this partly filled shell there needn't hold in HSE06.", "The remaining notes are on the crystal's structure and ground state.", "The magnetic order is undecided, since the lowest states are too close to rank with confidence."]}, "run_times": {"this_property": ["HSE06 single point with band energies, 2 runs (16 atoms, 18 k-points, bands at 10 k-points, spin-polarised): 14 to 38 min each on 32 vCPUs (Intel Xeon).", "PBEsol+U single point, 2 runs (16 atoms, 6 k-points, spin-polarised): 22 s to 4.3 min each on 4 vCPUs (Intel Xeon).", "PBEsol+U search for the lowest filling of the orbitals (16 atoms, 6 k-points, spin-polarised, light settings): 4.1 min on 4 vCPUs (Intel Xeon).", "Together these used 28 vCPU-hours."]}}